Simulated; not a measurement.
{"formula": "Ti8TaNb6", "space_group": "R-3", "property": "relaxed structure and formation energy", "method": {"name": "r²SCAN", "program": "dft", "known_error": "On alloys and other crystals with few anions or none in our tests, it missed measured formation enthalpies by 0.05 eV per atom and volumes by 1.5% on average. Its competing phases and elements may have used any of our builds. Put on one zero, their energies agreed within 0.13 meV per atom in nine of ten, but about one magnetic run in fifty ended in another state."}, "notes": ["A learned potential took the relaxation's first steps, and DFT finished it. No distortion of lower symmetry was looked for, except any that an order of spins or orbitals brings, so the crystal may be unstable against one.", "The values with spin–orbit coupling rest on a further run, with no atom moved and the spins started along c. All the others leave it out.", "The hull is built from a list of measured and predicted phases of these elements, in the same method. Most of those were relaxed by a learned potential and then loosely by DFT, which in a few left the potential's cell as it was.", "In our tests the cohesive energies of 22 transition metals missed by 0.4 eV per atom on average, and a compound carries its elements' errors in proportion.", "The states at the Fermi level are averaged over about 0.1 eV.", "A label such as Ti1 counts that element's sites, in the structure's order.", "The formation energy is relative to ω-Ti (lower in r²SCAN than its usual form), bcc Ta and bcc Nb.", "Our list of phases has no other structure of this formula, so none was compared."], "caution": "Some of these results are doubtful; see the notes after them.", "values": {"formation_energy_eV_per_atom": 0.083, "energy_above_hull_meV_per_atom": 84, "cohesive_energy_eV_per_atom": 5.52, "band_gap_eV": 0.0, "states_at_fermi_level_per_eV_per_atom": 1.21, "unenhanced_sommerfeld_coefficient_mJ_per_K2_per_mol_of_atoms": 2.85, "density_g_per_cm3": 6.96, "volume_Å3_per_atom": 17.83, "magnetic_order": "antiferromagnetic", "kind_of_order_is_decided_in_this_method": false, "net_moment_μB_per_formula_unit": 0.0, "formation_energy_with_spin_orbit_eV_per_atom": 0.081, "band_gap_with_spin_orbit_eV": 0.0, "states_at_fermi_level_with_spin_orbit_per_eV_per_atom": 1.21, "dimensions_of_bonding": 3, "is_polar": false, "nearest_neighbours_Å": {"Nb–Nb": 2.77, "Ti–Ti": 2.78, "Ti–Ta": 2.84}, "neighbours": {"Ti1": "7 Ti (3 at 2.78, 1 at 2.80 and 3 at 3.34 Å) and 6 Nb (3 at 2.82 and 3 at 3.05 Å)", "Ti2": "7 Ti at 2.78 to 3.34 Å, 5 Nb at 2.80 to 3.47 Å and 1 Ta at 2.84 Å", "Ta": "6 Ti at 2.84 Å and 6 Nb at 2.89 Å [icosahedron]", "Nb": "5 Nb (1 at 2.77, 2 at 2.95 and 2 at 3.17 Å), 7 Ti at 2.80 to 3.47 Å and 1 Ta at 2.89 Å"}, "lowest_mixture_of_other_formulas": [{"formula": "Ti", "share_of_atoms": 0.533}, {"formula": "Ta3Nb13", "space_group": "Amm2", "share_of_atoms": 0.3, "formation_energy_eV_per_atom": -0.003, "structure_is_from": "Alexandria"}, {"formula": "TaNb15", "space_group": "Cmmm", "share_of_atoms": 0.167, "formation_energy_eV_per_atom": -0.001, "structure_is_by_analogy": true}], "energy_above_that_mixture_meV_per_atom": 84}, "structure": {"cell": {"a": 7.299, "c": 17.386}, "sites": [["Ti", "6c", 0, 0, 0.4196], ["Ti", "18f", 0.0534, 0.2542, 0.1314], ["Ta", "3a", 0, 0, 0], ["Nb", "18f", 0.017, 0.776, 0.7096]], "relaxed_in": "r²SCAN", "before_relaxation": {"source": "a calculated one from the Alexandria database", "space_group": "R-3", "cell": {"a": 7.323, "c": 17.314}, "sites": [["Ti", "6c", 0, 0, 0.4201], ["Ti", "18f", 0.053, 0.2547, 0.1316], ["Ta", "3a", 0, 0, 0], ["Nb", "18f", 0.0166, 0.7747, 0.7095]]}}, "notes_on_the_results": {"notes": ["The magnetic order is undecided, since the lowest states are too close to rank with confidence. DFT often gives a metal weak moments that the real one lacks, so this one's may not be real."]}, "run_times": {"relaxation_and_ground_state": ["The learned potential PET-MAD, first guess at the structure, which DFT may not use (15 atoms): 12 s on 4 vCPUs (Intel Xeon).", "r²SCAN single point, 2 runs (15 atoms): 14 s (5×5×5 k-mesh, light settings) and 36 s (50 k-points, spin-polarised) on 4 vCPUs.", "r²SCAN single point, 12 runs (spin-polarised): from 8 s (15 atoms, 128 k-points, light settings) to 1.7 min (30 atoms, 64 k-points, light settings) on 16 vCPUs, summing to 7.9 min.", "r²SCAN relaxation, 3 runs (spin-polarised): from 25 s (15 atoms, 162 k-points, 6 steps) to 75 s (30 atoms, 200 k-points, 5 steps) on 16 vCPUs (AMD EPYC), summing to 2.2 min.", "r²SCAN single point with band energies (30 atoms, 200 k-points, bands at 98 k-points, spin-polarised): 5.0 min on 16 vCPUs (Intel Xeon).", "r²SCAN single point with density of states (30 atoms, 32 k-points, 256-point k-mesh for the density of states, spin-polarised): 55 s on 16 vCPUs (Intel Xeon).", "r²SCAN+SOC single point with density of states (30 atoms, 32 k-points, 256-point k-mesh for the density of states): 2.0 min on 16 vCPUs (AMD EPYC).", "Together these used 4.9 vCPU-hours."]}}